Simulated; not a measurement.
{"series": "AlN with 8 X on cation sites and 8 Si on cation sites, in a cell of 48 formula units, as a film at +3% strain", "what_changes": "the element X", "about": "These values are gathered from the members' own records, and the series may have further members that aren't given here. A pair of members is compared in the methods that have both. The methods disagree on it if two put it in opposite orders, each by more than any stated margin, and it's otherwise too close to tell if one is within that margin. Signs are counted likewise. A percentage is null where the mean size is within the margin. Agreement between methods doesn't show that they're right.", "quantities": [{"quantity": "the wurtzite phase's gap, in eV", "methods_and_checks": ["DFT, from structures that the learned potential PET-MAD proposed. Each semilocal functional has its own relaxations, and any other method is a single point on those of r²SCAN+rVV10. A film is a bulk cell, strained from its own composition's stress-free wurtzite phase. The gap counts a defect's level. The nearest checks against measurements follow. The HSE06 gap, against AlScN, AlBN, AlYN and ZnMgO films: 12% off on 13 values (mark 10%); the changes are 39% off; 7 of 8 go the right way. This missed our marks."], "members": [{"member": "Mg", "r²SCAN+rVV10": 3.27, "r²SCAN": 3.27, "PBEsol": 2.63, "LDA": 2.87, "HSE06": 4.05}, {"member": "Ca", "r²SCAN+rVV10": 2.65, "r²SCAN": 2.65, "PBEsol": 2.12, "LDA": 2.32, "HSE06": 3.41}, {"member": "Zn", "r²SCAN+rVV10": 2.93, "r²SCAN": 2.94, "PBEsol": 2.38, "LDA": 2.61, "HSE06": 3.79}], "agreement": {"margin": 0.03, "all methods": {"on_each_member's_sign": {"agree": 3, "disagree": 0}, "on_each_pair's_order": {"agree": 3, "disagree": 0}}, "r²SCAN against r²SCAN+rVV10": {"on_each_member's_sign": {"agree": 3, "disagree": 0}, "on_each_pair's_order": {"agree": 3, "disagree": 0}, "mean_difference": 0.00333, "mean_absolute_difference_as_percent_of_the_mean_size": 0.1, "mean_absolute_difference_in_changes_between_members_as_percent_of_their_mean_size": 1.6}, "PBEsol against r²SCAN+rVV10": {"on_each_member's_sign": {"agree": 3, "disagree": 0}, "on_each_pair's_order": {"agree": 3, "disagree": 0}, "mean_difference": -0.573, "mean_absolute_difference_as_percent_of_the_mean_size": 19.4, "mean_absolute_difference_in_changes_between_members_as_percent_of_their_mean_size": 17.7}, "LDA against r²SCAN+rVV10": {"on_each_member's_sign": {"agree": 3, "disagree": 0}, "on_each_pair's_order": {"agree": 3, "disagree": 0}, "mean_difference": -0.35, "mean_absolute_difference_as_percent_of_the_mean_size": 11.9, "mean_absolute_difference_in_changes_between_members_as_percent_of_their_mean_size": 12.9}, "HSE06 against r²SCAN+rVV10": {"on_each_member's_sign": {"agree": 3, "disagree": 0}, "on_each_pair's_order": {"agree": 3, "disagree": 0}, "mean_difference": 0.8, "mean_absolute_difference_as_percent_of_the_mean_size": 27.1, "mean_absolute_difference_in_changes_between_members_as_percent_of_their_mean_size": 16.1}}}, {"quantity": "the barrier to uniform reversal by the layered hexagonal structure, in meV per formula unit", "methods_and_checks": ["DFT, from structures that the learned potential PET-MAD proposed. Each semilocal functional has its own relaxations, and any other method is a single point on those of r²SCAN+rVV10. A film is a bulk cell, strained from its own composition's stress-free wurtzite phase. A barrier is its top over the starting state, so it leaves out the larger climb from any lower structure on the way. Barriers have no measured values. The nearest checks against measurements follow, for r²SCAN+rVV10. The steepest slope of a uniform reversal's energy against its polarisation, in stress-free cells, against alloy films' coercive fields: 4.0 times as large on 9 values (mark 50%). This missed our marks. In clamped AlScN it's 6 times. Films switch by nuclei and moving walls. That slope's relative changes, against those of coercive fields: the changes are 39% off; 12 of 14 go the right way. This met our marks."], "members": [{"member": "Mg", "r²SCAN+rVV10": 236.3, "r²SCAN": 245.2, "PBEsol": 202.9, "LDA": 199.8, "HSE06": 236.5}, {"member": "Ca", "r²SCAN+rVV10": 312.3, "r²SCAN": 320.2, "PBEsol": 264.0, "LDA": 261.8, "HSE06": 313.9}, {"member": "Zn", "r²SCAN+rVV10": 320.5, "r²SCAN": 328.2, "PBEsol": 283.6, "LDA": 287.9, "HSE06": 323.2}], "agreement": {"margin": 2.0, "all methods": {"on_each_member's_sign": {"agree": 3, "disagree": 0}, "on_each_pair's_order": {"agree": 3, "disagree": 0}}, "r²SCAN against r²SCAN+rVV10": {"on_each_member's_sign": {"agree": 3, "disagree": 0}, "on_each_pair's_order": {"agree": 3, "disagree": 0}, "mean_difference": 8.17, "mean_absolute_difference_as_percent_of_the_mean_size": 2.8, "mean_absolute_difference_in_changes_between_members_as_percent_of_their_mean_size": 1.4}, "PBEsol against r²SCAN+rVV10": {"on_each_member's_sign": {"agree": 3, "disagree": 0}, "on_each_pair's_order": {"agree": 3, "disagree": 0}, "mean_difference": -39.5, "mean_absolute_difference_as_percent_of_the_mean_size": 13.6, "mean_absolute_difference_in_changes_between_members_as_percent_of_their_mean_size": 17.7}, "LDA against r²SCAN+rVV10": {"on_each_member's_sign": {"agree": 3, "disagree": 0}, "on_each_pair's_order": {"agree": 3, "disagree": 0}, "mean_difference": -39.9, "mean_absolute_difference_as_percent_of_the_mean_size": 13.8, "mean_absolute_difference_in_changes_between_members_as_percent_of_their_mean_size": 21.3}, "HSE06 against r²SCAN+rVV10": {"on_each_member's_sign": {"agree": 3, "disagree": 0}, "on_each_pair's_order": {"agree": 3, "disagree": 0}, "mean_difference": 1.5, "mean_absolute_difference_as_percent_of_the_mean_size": 0.5, "mean_absolute_difference_in_changes_between_members_as_percent_of_their_mean_size": 3.0}}}, {"quantity": "the barrier on the lowest free path found, in meV per formula unit", "methods_and_checks": ["DFT, from structures that the learned potential PET-MAD proposed. Each semilocal functional has its own relaxations, and any other method is a single point on those of r²SCAN+rVV10. A film is a bulk cell, strained from its own composition's stress-free wurtzite phase. A barrier is its top over the starting state, so it leaves out the larger climb from any lower structure on the way. On a free path the rows of atoms needn't reverse in step, so its barrier depends on the cell's size. The main method is r²SCAN+rVV10. The other methods have only the saddle that is highest in the main one. Barriers have no measured values. The nearest checks against measurements follow, for r²SCAN+rVV10. The steepest slope of a uniform reversal's energy against its polarisation, in stress-free cells, against alloy films' coercive fields: 4.0 times as large on 9 values (mark 50%). This missed our marks. In clamped AlScN it's 6 times. Films switch by nuclei and moving walls. That slope's relative changes, against those of coercive fields: the changes are 39% off; 12 of 14 go the right way. This met our marks."], "members": [{"member": "Mg", "r²SCAN+rVV10": 74.6, "r²SCAN": 72.6, "PBEsol": 70.6, "LDA": 72.8, "HSE06": 72.8}, {"member": "Ca", "r²SCAN+rVV10": 58.2, "r²SCAN": 56.8, "PBEsol": 54.8, "LDA": 56.0, "HSE06": 56.7}, {"member": "Zn", "r²SCAN+rVV10": 83.6, "r²SCAN": 81.1, "PBEsol": 75.4, "LDA": 78.0, "HSE06": 81.4}], "agreement": {"margin": 2.0, "all methods": {"on_each_member's_sign": {"agree": 3, "disagree": 0}, "on_each_pair's_order": {"agree": 3, "disagree": 0}}, "r²SCAN against r²SCAN+rVV10": {"on_each_member's_sign": {"agree": 3, "disagree": 0}, "on_each_pair's_order": {"agree": 3, "disagree": 0}, "mean_difference": -1.97, "mean_absolute_difference_as_percent_of_the_mean_size": 2.7, "mean_absolute_difference_in_changes_between_members_as_percent_of_their_mean_size": 4.3}, "PBEsol against r²SCAN+rVV10": {"on_each_member's_sign": {"agree": 3, "disagree": 0}, "on_each_pair's_order": {"agree": 3, "disagree": 0}, "mean_difference": -5.2, "mean_absolute_difference_as_percent_of_the_mean_size": 7.2, "mean_absolute_difference_in_changes_between_members_as_percent_of_their_mean_size": 18.9}, "LDA against r²SCAN+rVV10": {"on_each_member's_sign": {"agree": 3, "disagree": 0}, "on_each_pair's_order": {"agree": 3, "disagree": 0}, "mean_difference": -3.2, "mean_absolute_difference_as_percent_of_the_mean_size": 4.4, "mean_absolute_difference_in_changes_between_members_as_percent_of_their_mean_size": 15.0}, "HSE06 against r²SCAN+rVV10": {"on_each_member's_sign": {"agree": 3, "disagree": 0}, "on_each_pair's_order": {"agree": 3, "disagree": 0}, "mean_difference": -1.83, "mean_absolute_difference_as_percent_of_the_mean_size": 2.5, "mean_absolute_difference_in_changes_between_members_as_percent_of_their_mean_size": 2.8}}}, {"quantity": "the polarisation that reverses by the layered hexagonal structure, in μC/cm²", "methods_and_checks": ["DFT, from structures that the learned potential PET-MAD proposed. Each semilocal functional has its own relaxations, and any other method is a single point on those of r²SCAN+rVV10. A film is a bulk cell, strained from its own composition's stress-free wurtzite phase. The nearest checks against measurements follow, for r²SCAN+rVV10. The polarisation, against the remanent one of AlScN, AlBN, AlYN, AlGdN, GaScN and ZnMgO films: 7% off on 15 values (mark 10%); the changes are 37% off; 6 of 6 go the right way. This met our marks."], "members": [{"member": "Mg", "r²SCAN+rVV10": 120.4, "r²SCAN": 120.5, "PBEsol": 118.7, "LDA": 120.4}, {"member": "Ca", "r²SCAN+rVV10": 114.6, "r²SCAN": 114.6, "PBEsol": 113.0, "LDA": 114.4}, {"member": "Zn", "r²SCAN+rVV10": 125.3, "r²SCAN": 125.2, "PBEsol": 124.0, "LDA": 126.0}], "agreement": {"margin": 0.3, "all methods": {"on_each_member's_sign": {"agree": 3, "disagree": 0}, "on_each_pair's_order": {"agree": 3, "disagree": 0}}, "r²SCAN against r²SCAN+rVV10": {"on_each_member's_sign": {"agree": 3, "disagree": 0}, "on_each_pair's_order": {"agree": 3, "disagree": 0}, "mean_difference": 0.0, "mean_absolute_difference_as_percent_of_the_mean_size": 0.1, "mean_absolute_difference_in_changes_between_members_as_percent_of_their_mean_size": 1.9}, "PBEsol against r²SCAN+rVV10": {"on_each_member's_sign": {"agree": 3, "disagree": 0}, "on_each_pair's_order": {"agree": 3, "disagree": 0}, "mean_difference": -1.53, "mean_absolute_difference_as_percent_of_the_mean_size": 1.3, "mean_absolute_difference_in_changes_between_members_as_percent_of_their_mean_size": 3.7}, "LDA against r²SCAN+rVV10": {"on_each_member's_sign": {"agree": 3, "disagree": 0}, "on_each_pair's_order": {"agree": 3, "disagree": 0}, "mean_difference": 0.167, "mean_absolute_difference_as_percent_of_the_mean_size": 0.2, "mean_absolute_difference_in_changes_between_members_as_percent_of_their_mean_size": 8.4}}}]}